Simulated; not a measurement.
{"formula": "Ca5Ga3", "space_group": "I4/mcm", "property": "electron–phonon coupling and superconductivity", "method": {"name": "An attempt at harmonic phonons and their coupling to the electrons by linear response in r²SCAN, without spin–orbit coupling, and then at the isotropic Eliashberg equations, with an assumed μ* of 0.13, the conventional value (arXiv:cond-mat/9604124), which we take at the phonons' root mean square energy", "program": "dft", "known_error": "In our tests on 39 superconductors it gave 0.3 to 5.5 times the measured transition temperature, and typically 1.3 times, on 20 its λ was typically 1.5 times the value inferred from experiment, and a few metals that hardly superconduct, or don't, got transitions of up to 12 K."}, "notes": ["The DFT code relaxed the crystal again in r²SCAN, where its volume is the same. Linear response gave its harmonic phonons and their coupling to the electrons, on a mesh that stands for a supercell 11 Å wide. The electrons' smearing of 0.4 eV, with which the phonons were calculated, can hide a weak charge-density wave. For the sums over the Fermi surface, the phonons and their coupling were interpolated onto a much denser mesh."], "caution": "Some of these results are doubtful; see the notes after them.", "structure": {"cell": {"a": 7.914, "c": 14.886}, "sites": [["Ca", "4c", 0, 0, 0], ["Ca", "16l", 0.1789, 0.6789, 0.1436], ["Ga", "4a", 0, 0, 0.25], ["Ga", "8h", 0.391, 0.891, 0]], "relaxed_in": "r²SCAN", "starting_structure": "a calculated one from the Materials Project"}, "values": {"electron_phonon_coupling_lambda": null, "superconducting_temperature_K": null}, "ground_state": {"method": "r²SCAN", "program": "dft", "energy_above_hull_meV_per_atom": 6, "magnetic_order": "ferromagnetic", "kind_of_order_is_decided_in_this_method": false}, "notes_on_the_results": {"notes": ["No value is given. The ground state has moments, which a run in PBEsol didn't keep, and this calculation is of the crystal without them.", "The run's numbers follow all the same. They may be far off.", "Coupling: λ = 0.26, with 0.54 states per eV per atom at r²SCAN's Fermi level. The phonons that couple have a logarithmic mean of 12.0 meV and a root mean square of 14.3 meV, so λ⟨ω²⟩ = 54 meV². That product goes inversely as the mass of the atoms that move, so it weighs light atoms most, and compares the strength of scattering only between crystals of like masses. The highest phonon is 27.3 meV.", "Phonons under 12.4 meV give half of λ. By wavevector, the 48% of the zone that couples most strongly gives half. The three lowest of the 48 branches give 15%. By the atoms that move, Ca gives 0.14 and Ga gives 0.12.", "Transition: the isotropic Eliashberg equations give none down to 0.1 K with an assumed repulsion of μ* = 0.13, or even 0.10.", "The coupling makes the electrons 1 + λ = 1.26 times as heavy, and with that their heat capacity over the temperature is γ = 12.88 mJ/(mol K²) per formula unit. The bands alone give a plasma energy of E = 2.5 eV and a Fermi speed of v = 0.36 × 10⁶ m/s, in the mean over directions. With no isotropic transition, no gap, penetration depth or coherence length is given.", "With an eighth of the points on the mesh for the Fermi surface, λ comes out 2% lower. The full mesh's density of states is within 3% of the converged one. The phonons' own mesh wasn't refined. At q = (0.5, 0, 0.5) in the reciprocal axes of the cell that is given, where a distortion would double the primitive cell, the phonons are merely interpolated, so an instability there could be missed.", "The remaining notes are on the crystal's structure and ground state.", "The magnetic order is undecided, since the lowest states are too close to rank with confidence. DFT often gives a metal weak moments that the real one lacks, so this one's may not be real."]}, "run_times": {"this_property": ["r²SCAN single point, 2 runs (16 atoms): 17 s (3×3×3 k-mesh) and 38 s (200 k-points) on 4 vCPUs (Intel Xeon).", "r²SCAN relaxation (16 atoms, 5×5×5 k-mesh, 3 steps): 22 s on 16 vCPUs (Intel Xeon).", "r²SCAN DFPT electron–phonon coupling with its ground state, Boltzmann resistivity and Eliashberg equations (16 atoms, 108 k-points, 4-point q-mesh, 2,048-point fine k- and q-mesh): 2.1 h on 60 vCPUs (Intel Xeon).", "Together these used 127 vCPU-hours."]}}